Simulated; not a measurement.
{"formula": "MgSnVF6", "space_group": "P-31c", "property": "lattice thermal conductivity", "of": {"temperature_K": 300}, "method": {"name": "harmonic phonons by finite displacements in r²SCAN+U", "program": "Our DFT code for the forces and phonopy 4.13 for the interpolation, with our own scripts for the force constants and sums", "known_error": "In our tests of r²SCAN, 11 of 136 crystals with a measured structure had an imaginary mode, and in 7 crystals whose lowest mode was at 20i to 73i cm⁻¹, VASP's lay within 9 cm⁻¹ of it."}, "notes": ["The values leave out spin–orbit coupling.", "The remaining notes are on the crystal's structure and ground state.", "In our tests on five chlorides and bromides, the gap in r²SCAN with a U was up to 1.5 eV too narrow. We have tested no fluoride, whose gap may be several eV too narrow.", "r²SCAN+U can choose the wrong magnetic order, or give one to a crystal that really has none."], "caution": "Some of these results are doubtful; see the notes after them.", "values": {"conductivity_W_per_m_K": null}, "structure": {"cell": {"a": 5.38, "c": 10.131}, "sites": [["Mg", "2c", "1/3", "2/3", 0.25], ["Sn", "2b", 0, 0, 0], ["V", "2d", "2/3", "1/3", 0.25], ["F", "12i", 0.0132, 0.3668, 0.1429]], "relaxed_in": "r²SCAN+U (U = 1 eV on V)", "starting_structure": "a calculated one from the Alexandria database"}, "ground_state": {"method": "r²SCAN+U", "program": "our DFT code", "energy_above_hull_meV_per_atom": 86, "magnetic_order": "ferromagnetic", "kind_of_order_is_decided_in_this_method": false}, "notes_on_the_results": {"notes": ["No conductivity was calculated, since the Boltzmann equation needs every phonon to be real.", "There are imaginary modes at 1 of the 4 wavevectors that were calculated. The lowest calculated mode is 26i cm⁻¹ at M. It has 50% of its kinetic energy on F, 24% on Sn and 17% on V. F moves furthest. So the crystal would distort at 0 K, unless zero-point motion prevents it. Heat can make such a structure stable, which harmonic phonons can't show.", "The remaining notes are on the crystal's structure and ground state.", "The magnetic order is undecided, since the lowest states are too close to rank with confidence.", "The gap depends on the order: in r²SCAN+U and on the same k-points, another state, with opposed spins and no net moment, has a gap that is 0.13 eV wider."]}, "run_times": {"this_property": ["Our DFT code, r²SCAN+U single point, 48 runs (spin-polarised): from 12 s (18 atoms, 144 k-points) to 83 s (36 atoms, 72 k-points) on 16 vCPUs (AMD EPYC), summing to 45 min.", "Our DFT code, PBEsol+U single point (18 atoms, 48 k-points, spin-polarised): 11 s on 4 vCPUs (AMD EPYC).", "Our DFT code, PBEsol+U relaxation (18 atoms, 48 k-points, spin-polarised, 6 steps): 20 s on 4 vCPUs (AMD EPYC).", "Our DFT code, PBEsol+U relaxation (18 atoms, 196 k-points, spin-polarised, 2 steps): 9 s on 16 vCPUs (AMD EPYC).", "Our DFT code, PBEsol+U single point with band energies, 3 runs (18 atoms, 196 k-points, spin-polarised): from 9 s to 12 s (both of those: bands at 21 k-points) on 16 vCPUs (AMD EPYC), summing to 31 s.", "Our DFT code, PBEsol+U DFPT permittivity and Born charges with their ground state (18 atoms, 75 k-points, further k-points of its own for the field's response, spin-polarised): 32 s on 16 vCPUs (AMD EPYC).", "phonopy, phonon spectrum and thermal properties from given force constants (18 atoms): 12 s on 4 vCPUs (Intel Xeon).", "phonopy, phonon density of states from given force constants (18 atoms): 5 s on 4 vCPUs (Intel Xeon).", "Together these used 12 vCPU-hours."]}}